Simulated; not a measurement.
{"formula": "Ba4SiTeI2", "space_group": "P2/m", "property": "band gap", "method": {"name": "HSE06, without phonons or spin–orbit coupling, but for the values that name the coupling", "program": "dft", "known_error": "In our tests on 27 semiconductors to which it gave under 1 eV, HSE06 missed the measured gap by 0.2 eV on average."}, "notes": ["The change that spin–orbit coupling makes to the gap is from HSE06 made self-consistent with it."], "caution": "Some of these results are doubtful; see the notes after them.", "structure": {"cell": {"a": 8.626, "b": 4.939, "c": 8.676, "beta": 109.12}, "sites": [["Ba", "2m", 0.2404, 0, 0.7846], ["Ba", "2n", 0.2227, 0.5, 0.2137], ["Si", "1a", 0, 0, 0], ["Te", "1e", 0.5, 0.5, 0], ["I", "1f", 0, 0.5, 0.5], ["I", "1g", 0.5, 0, 0.5]], "relaxed_in": "r²SCAN+rVV10", "starting_structure": "a calculated one from the Alexandria database"}, "values": {"band_gap_eV": 0.33, "gap_type": "direct", "valence_top_at": "Γ", "conduction_bottom_at": "Γ", "least_direct_gap_eV": 0.33, "band_gap_with_spin_orbit_eV": 0.33, "least_direct_gap_with_spin_orbit_eV": 0.33}, "ground_state": {"method": "r²SCAN+rVV10", "program": "dft", "energy_above_hull_meV_per_atom": 15, "band_gap_eV": 0.0, "band_gap_with_spin_orbit_eV": 0.0, "magnetic_order": "none"}, "notes_on_the_results": {"notes": ["In so narrow a gap the coupling may have inverted the bands, which this calculation doesn't check.", "The remaining notes are on the crystal's structure and ground state.", "The ground state's bands, in r²SCAN+rVV10, touch or overlap only slightly, and that functional can close a real gap."]}, "run_times": {"this_property": ["HSE06 single point with band energies, 9 runs (8 atoms): from 16 s (12 k-points, bands at 5 k-points) to 40 s (48 k-points, bands at 7 k-points) on 16 vCPUs, summing to 4.2 min.", "HSE06+SOC single point (8 atoms, 30 k-points): 1.9 min on 16 vCPUs (Intel Xeon).", "HSE06+SOC single point with band energies, 2 runs (8 atoms, 30 k-points, bands at 7 k-points): 3.8 to 3.9 min each on 16 vCPUs (Intel Xeon).", "Together these used 3.7 vCPU-hours."]}}